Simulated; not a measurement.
{"material": "amorphous Hf₅₃Y₄₇ oxynitride with 10% N", "nominal_atomic_percent": {"Hf": 19.77, "N": 6.27, "O": 56.43, "Y": 17.53}, "how_its_cells_were_made": "The learned potential PET-MAD-S 1.6 cooled 6 melts of about 101 atoms (starting temperature 4400 to 4500 K) at 97 to 290 K/ps, with its pressure corrected to DFT's, to 45% of their starting temperature, and then to 300 K in a few ps. VASP, in r²SCAN+rVV10 without spin, then relaxed each glass's atoms and volume at 0 K. Springs kept the hot anions from pairing. So fast a quench leaves more disorder than a real glass has, and the composition may really crystallise or unmix.", "cell": "Number 1 of 6. One cell's values scatter about the glass's.", "atoms_in_the_cell": {"Hf": 20, "N": 6, "O": 58, "Y": 18}, "structure": {"method": "A learned potential's quench, last relaxed in r²SCAN+rVV10 by our DFT code.", "cubic_cell_side_angstrom": 11.255, "positions_angstrom": {"Hf": [[7.35, 2.72, 10.94], [3.01, 8.0, 1.04], [10.5, 2.68, 11.23], [3.52, 5.6, 5.37], [9.33, 0.83, 5.58], [3.87, 4.86, 8.42], [9.03, 5.61, 0.05], [6.26, 8.33, 1.7], [5.36, 5.11, 2.93], [7.55, 1.01, 8.02], [0.8, 1.91, 3.0], [6.33, 6.97, 6.54], [7.29, 9.08, 9.9], [1.51, 5.66, 10.57], [2.28, 10.42, 7.11], [5.65, 10.18, 6.93], [10.39, 0.0, 9.49], [11.12, 3.91, 5.29], [1.07, 7.5, 6.08], [5.53, 5.72, 11.08]], "N": [[10.51, 1.71, 1.77], [9.39, 4.5, 4.62], [9.01, 1.3, 10.53], [7.52, 10.81, 6.34], [6.35, 8.42, 8.09], [6.91, 9.95, 0.47]], "O": [[6.52, 6.2, 1.63], [1.37, 5.44, 5.64], [2.14, 8.3, 7.68], [7.14, 1.63, 1.48], [3.45, 9.91, 1.42], [6.47, 10.93, 9.04], [7.66, 8.03, 3.03], [4.15, 6.62, 7.06], [9.59, 0.58, 7.69], [2.26, 2.0, 1.66], [1.4, 9.48, 5.51], [1.37, 11.23, 3.04], [4.07, 3.99, 6.55], [3.42, 3.02, 9.14], [2.31, 1.08, 7.66], [9.85, 10.15, 5.24], [4.42, 7.55, 2.46], [5.49, 5.96, 4.84], [9.79, 4.28, 9.93], [3.59, 5.17, 10.54], [5.42, 5.94, 9.07], [7.24, 4.78, 10.65], [9.67, 9.7, 2.37], [2.69, 7.36, 4.63], [5.67, 1.37, 7.18], [11.24, 9.96, 10.93], [11.09, 7.4, 4.37], [9.89, 6.28, 1.82], [2.14, 6.08, 1.19], [10.9, 3.53, 7.27], [8.4, 0.78, 3.78], [5.01, 7.77, 11.11], [3.9, 10.59, 5.8], [0.48, 1.39, 10.09], [8.87, 3.74, 1.03], [7.42, 2.83, 8.86], [6.42, 3.62, 3.76], [5.51, 2.01, 10.72], [5.73, 10.02, 2.92], [8.17, 7.47, 10.95], [8.16, 2.38, 6.35], [8.11, 7.65, 5.75], [7.1, 5.11, 6.91], [1.91, 5.32, 8.57], [5.68, 8.74, 5.42], [9.13, 9.51, 9.24], [0.46, 10.32, 8.21], [3.44, 0.66, 10.93], [10.97, 1.86, 4.88], [5.02, 4.18, 1.16], [1.16, 8.38, 1.99], [0.81, 3.9, 3.46], [1.1, 3.75, 10.87], [2.31, 7.79, 10.36], [3.94, 10.13, 8.35], [10.95, 6.69, 10.58], [3.44, 4.9, 3.5], [10.75, 7.59, 7.33]], "Y": [[10.37, 8.28, 0.94], [1.31, 6.03, 3.14], [8.85, 4.13, 7.84], [8.76, 0.16, 1.39], [8.44, 2.94, 3.07], [6.15, 3.31, 5.96], [1.29, 2.8, 8.53], [9.12, 9.09, 7.03], [0.48, 8.37, 9.16], [9.07, 6.59, 3.97], [3.92, 9.23, 4.1], [4.32, 1.04, 8.94], [7.54, 9.81, 4.26], [5.33, 0.18, 1.01], [0.15, 9.63, 3.74], [1.74, 11.2, 0.77], [4.09, 7.98, 8.89], [3.43, 3.0, 0.18]]}}, "density": {"method": "The volume that VASP's r²SCAN+rVV10 gave after the learned potential's quench.", "known_error": "It was 4% from the measured density (root mean square) in 45 oxide glasses and dense films.", "g_per_cm3": 7.2}, "thermal_conductivity": {"method": "Calculated by the harmonic theory of Allen and Feldman, in r²SCAN+rVV10 without spin, by our plane-wave PAW DFT code. That relaxed the cell's atoms again at its volume, to 0.003 eV/Å, and found its force constants by perturbation theory, at 500 eV and Γ. They were interpolated to 4×4×4 wavevectors, with the long-ranged forces of the Born charges. A mode's diffusivity sums its couplings to the others by the heat flux, and we gave that sum's delta function a Gaussian's standard deviation of 1 meV, which is four spacings of the lower half of the modes. The modes have Bose–Einstein statistics, and the structure is frozen at every temperature. Anharmonicity, the long free paths of sound waves, any electrons' heat and a film's interfaces are left out.", "known_error": "It usually reads low, and it failed its check on films. For about 55 bulk oxide glasses at room temperature, it gave a median 0.8 of the measured value, and 0.65 to 1.1 for eight in ten. About a quarter of those were measured as diffusivities, which we multiplied by our own heat capacities. For 19 oxide and nitride films the median was 0.8 too, but that range was 0.5 to 1.6, and it predicted the changes between one laboratory's films no better than assuming none. In–Zn and In–Ga–Zn oxides read 0.45 to 0.75, and no oxide of Hf or Zr could be checked. Other temperatures are nearly unchecked, and the cold values can be much lower still, as Si₃N₄'s was at 100 K.", "at_300_k_w_per_m_k": 0.793, "along_x_y_and_z_at_300_k_w_per_m_k": [0.754, 0.792, 0.833], "by_temperature_w_per_m_k": {"100 K": 0.415, "150 K": 0.562, "200 K": 0.667, "250 K": 0.741, "300 K": 0.793, "400 K": 0.856, "500 K": 0.89, "600 K": 0.911}}, "dielectric_response": {"method": "Perturbation theory in r²SCAN+rVV10 by our DFT code, on a shifted 2×2×2 mesh, with the ions' part from the harmonic modes at Γ. One soft mode can dominate that part in a cell.", "known_error": "These weren't themselves checked against measurements. In 356 oxide cells both constants were a median 2% above those of a method in VASP, whose static constant erred by about 25% against measured oxides. That one was 1.6 to 1.8 times too high for five of nine films with much La or Zr, and only 0.4 to 0.6 of the four highest measured constants, those of Nb₂O₅, SrTa₂O₆, LaLuO₃ and a bismuth borate.", "electronic_dielectric_constant": 4.24, "static_dielectric_constant": 21.0, "mean_born_charges_e": {"Hf": 4.65, "N": -2.94, "O": -2.48, "Y": 3.81}}, "notes_on_the_results": {"remarks": ["1 of the 6 melts showed Bragg peaks at first, and ended amorphous only when cooled again, faster."]}, "run_times": ["r²SCAN+rVV10 relaxation, perturbation theory with a field and Allen–Feldman sums in our DFT code (102 atoms): 852 s on 16 vCPUs (AMD EPYC)."]}